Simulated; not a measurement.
{"formula": "Nb2CAs", "space_group": "P6_3/mmc", "property": "vacancy", "of": {"defect": "Nb vacancy", "charge": 0}, "method": {"name": "r²SCAN supercell, relaxed in a fixed cell", "program": "dft", "known_error": "In 25 pure metals the vacancy's energy was 0.3 eV from the measured one on average and up to 1.1 eV off; no alloy or metallic compound was checked, and of magnetic compounds only two oxides, whose O vacancies were 0.3 and 0.9 eV too high."}, "notes": ["It is in a supercell of 72 atoms that repeats every 10.0 Å.", "In the compound the chemical potential of Nb is at most its element's, and wherever it is lower, the vacancy costs less by as much."], "structure": {"cell": {"a": 3.344, "c": 11.877}, "sites": [["Nb", "4f", "1/3", "2/3", 0.5944], ["C", "2a", 0, 0, 0], ["As", "2c", "1/3", "2/3", 0.25]], "relaxed_in": "r²SCAN", "starting_structure": "a calculated one from the Materials Project"}, "values": {"formation_energy_with_its_atom_put_in_its_element_eV": 3.15, "the_same_with_no_atom_moved_eV": 3.5, "element_as": "bcc Nb (space group Im-3m)", "change_of_net_moment_muB": 0.0}, "ground_state": {"method": "r²SCAN", "program": "dft", "energy_above_hull_meV_per_atom": 0, "magnetic_order": "none"}, "notes_on_the_results": {"notes": ["Relaxing moves the nearest atoms: 3 C by 0.03 Å outwards; 3 As by 0.06 Å inwards.", "A learned potential (PET-OMat) gave DFT its first guess, and found no other low minimum by pushing the atoms around this vacancy."]}, "run_times": {"this_property": ["The learned potential PET-OMat, relaxations of a supercell with a vacancy (71 atoms, 1 defect position): 23 s on 16 vCPUs (Intel Xeon).", "r²SCAN relaxation in a fixed cell, 2 runs (3×3×3 k-mesh): 42 s (72 atoms, 4 steps) and 53 s (71 atoms, 5 steps) on 16 vCPUs (AMD EPYC).", "r²SCAN single point, 4 runs (71 atoms): from 31 s (3×3×3 k-mesh) to 1.8 min (180 k-points) on 16 vCPUs (AMD EPYC), summing to 4.3 min.", "r²SCAN single point, 2 runs (8 atoms): 6 s (243 k-points) and 14 s (1,620 k-points) on 4 vCPUs (AMD EPYC).", "Together these used 1.7 vCPU-hours.", "Its runs, timed or not, include those on the perfect crystal, but not any shared ones behind its element's energy."]}}